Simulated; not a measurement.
{"formula": "PrCuAl3", "space_group": "I4mm", "property": "orbital make-up of the electronic states", "method": {"name": "r²SCAN, with Löwdin's projections of the states", "program": "our DFT code", "known_error": "In our tests on 61 crystals, our DFT code and VASP agreed within 0.05 eV on a centre and 1 point on a share nine times in ten, but another choice of orbitals often changes a share by 10 to 60% of itself, and typically moves a centre by 0.1 eV, or by 0.3 for an early metal's d and 0.7 for a metal's p."}, "notes": ["Our DFT code projects the states on free atoms' orbitals, made orthogonal by Löwdin's method, and our own script averages over energy, so counts and shares are approximate.", "A shell's centre is the mean energy of the middle 80% of its filled states, over all its element's atoms, and its marks are the means around their 10% and 90% points. Its count includes its share of the bonds, so a formally empty shell has one too.", "Energies are from the Fermi level, and states are counted down to −12 eV, or −17 for Pr 5d and Al 3p. A shell may have gaps between its marks, so its centre is a mean and needn't be a level. Weight in a distant band can pull a mark far out, and the centre too.", "Densities of states are of both spins, and are converged to about 5%, except beside narrow peaks and in dips. Those at the Fermi level are averaged over about 0.1 eV, so beside a steep edge they take in its tail.", "The rest of the states lies in shells that aren't named, such as most elements' outer s, or in no orbital, as between the atoms. Most metals' empty p shells aren't projected on, so their neighbours' counts and shares take in part of that weight.", "The d shell of Pr is wide enough to take in part of the neighbours' states, so its weight in the filled states and at the Fermi level can be too high.", "The remaining notes are on the crystal's structure and ground state.", "Pr is calculated as trivalent, with its 4f electrons held in the core, so their moment and levels are left out. Its PAW file is pslibrary's, regenerated with an added f projector that was set by agreement with VASP."], "structure": {"cell": {"a": 4.244, "c": 10.603}, "sites": [["Pr", "2a", 0, 0, 0], ["Cu", "2a", 0, 0, 0.3665], ["Al", "2a", 0, 0, 0.5926], ["Al", "4b", 0, 0.5, 0.2507]], "relaxed_in": "r²SCAN", "starting_structure": "a calculated one from the Materials Project"}, "values": {"filled_shells": {"Pr 5d": {"electrons_per_atom": 2.4, "centre_eV": -2.03, "lower_mark_eV": -5.6, "upper_mark_eV": -0.4}, "Cu 3d": {"electrons_per_atom": 9.7, "centre_eV": -3.68, "lower_mark_eV": -4.2, "upper_mark_eV": -2.9}, "Al 3p": {"electrons_per_atom": 2.2, "centre_eV": -2.93, "lower_mark_eV": -6.8, "upper_mark_eV": -0.8}}, "states_at_the_fermi_level_per_eV_per_atom": 0.25, "mean_states_per_eV_per_atom_in_ranges_from_the_fermi_level": {"−1.5 to 0 eV": 0.51, "−0.3 to 0 eV": 0.31, "0 to 0.3 eV": 0.2, "0 to 1.5 eV": 0.3}, "shares_at_the_fermi_level_percent": {"Al 3p": 42, "Pr 5d": 41, "Cu 3d": 5, "the rest": 13}, "states_at_the_fermi_level_per_eV_per_atom_of_its_element": {"Pr 5d": 0.5, "Cu 3d": 0.059, "Al 3p": 0.17}}, "ground_state": {"method": "r²SCAN", "program": "our DFT code", "energy_above_hull_meV_per_atom": 0, "magnetic_order_without_4f_moments": "none"}, "notes_on_the_results": {"notes": ["Within 1.5 eV of the Fermi level the density of states, per eV and atom and averaged over about 0.1 eV, is highest (0.80) at −1.40 eV. It stays above half of that from −2.48 to −0.48 eV, which reaches beyond those 1.5 eV. Within 1.5 eV of the Fermi level it is lowest (0.15) at +0.55 eV."]}, "run_times": {"this_property": ["Our DFT code, r²SCAN single point with density of states (5 atoms, 9×9×9 k-mesh, 17×17×17 k-mesh for the density of states): 38 s on 4 vCPUs (AMD EPYC)."]}}